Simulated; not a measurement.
{"material": "AgMg(110) on B-ended ScB₂(0001) (aluminium diboride structure)", "family": "metal films on borides", "design": {"metal": "AgMg(110)", "substrate": "ScB2(0001):B"}, "interface": "AgMg(110) on B-ended ScB₂(0001) (aluminium diboride structure)", "metal_structure": "caesium chloride", "model": "A clean film on a clean face, at 0 K. It is strained to a common cell with at least six of its atoms to a layer, and never to a smaller one or a multiple of that, even where the two lattices match, so it usually meets the face at many different sites. The work of adhesion is the work to part them, or twice the metal's surface energy if that is less. The contact angle follows from it by the Young–Dupré equation.", "method": "r²SCAN+rVV10 with PAW at 450 eV, in the DFT code. The learned potential PET-MAD searched for the face's reconstruction and the film's placing, and DFT relaxed the lowest that it found, with the ceramic's lower half held and the film's outer layers rigid. There is no dipole correction. Each material's crystal and surface energy, and an insulator's band edges, were calculated once beforehand, and aren't among this design's timed runs.", "check_against_measurements": {"summary": "The work of adhesion was compared with published wetting, mostly read at second hand (Samsonov 1973, Passerone 2006 and 2007, and others). Nearly all is of liquid drops, whose works were divided by 0.78, the median ratio of the liquids' measured tensions to the calculated surface energies. On 18 pairs, changes were 1.21 J/m² off, against 1.36 for predicting none. All 18 were calculated to wet fully, though 13 were measured at over 90°, perhaps on oxidised faces. Each value is then twice the metal's surface energy, whatever the substrate. With one disputed pair, Cu on TiB₂, the method is no better than predicting no change. The height is unchecked. Those pairs are all on TiB₂, ZrB₂ and HfB₂, so the other borides are unchecked, as are films of Sb, Bi and compounds.", "properties": {"work of adhesion": {"bar": "missed, with an error in a change of 1.21 J/m² where at most 0.45 was allowed, and 55% of signs right where 80% were needed", "least_change_taken_as_resolved": "1.3 J/m²"}}}, "warnings": ["This face's ending names its highest atoms, or an ionic crystal's highest cation, which needn't make up its whole outer plane.", "The film is perfectly ordered, and none of its elements is let gather at a face. Its contact angle is only formal."], "work_of_adhesion_J_per_m2": 2.18, "work_to_part_J_per_m2": 3.33, "work_to_part_before_sides_relax_J_per_m2": 3.64, "work_to_part_by_PET_MAD_J_per_m2": 2.98, "given_back_as_sides_relax_J_per_m2": {"film": 0.22, "ceramic": 0.09}, "contact_angle_degrees": 0, "metal_surface_energy_J_per_m2": 1.09, "ceramic_surface_energy_mean_of_both_faces_J_per_m2": 3.67, "first_layer_above_highest_ceramic_atom_angstrom": 1.9, "first_layer_to_nearest_ceramic_atom": {"Ag–B": {"least_angstrom": 2.34, "mean_angstrom": 2.4, "film_atoms": 4, "film_atoms_near_the_least": 4, "near_means_within_angstrom": 0.35}, "Ag–Sc": {"least_angstrom": 3.56, "mean_angstrom": 3.87, "film_atoms": 4, "film_atoms_near_the_least": 2, "near_means_within_angstrom": 0.35}, "Mg–B": {"least_angstrom": 2.28, "mean_angstrom": 2.31, "film_atoms": 4, "film_atoms_near_the_least": 4, "near_means_within_angstrom": 0.35}, "Mg–Sc": {"least_angstrom": 3.51, "mean_angstrom": 3.54, "film_atoms": 4, "film_atoms_near_the_least": 4, "near_means_within_angstrom": 0.35}}, "in_the_top_angstrom_of_a_cell_of_the_bare_face": "2 B", "area_angstrom2": 59.7, "film_principal_strains": [0.0444, -0.0643], "angle_as_laid_between_film_shortest_in_plane_bond_and_face_shortest_repeat_degrees": 13.9, "k_mesh": [5, 3, 1], "crystals": ["ScB₂ is indexed in P6/mmm, with a = 3.139 Å, c = 3.518 Å, as DFT relaxed it. It started from the Crystallography Open Database's entry 1510831, which PET-MAD relaxed first.", "AgMg is indexed in Pm-3m, with a = 3.288 Å, as DFT relaxed it. It started from the Crystallography Open Database's entry 1509456, which PET-MAD relaxed first."], "structure_relaxed_by_PET_MAD": {"cell_angstrom": [[4.709, 2.719, 0.0], [-7.849, 8.156, 0.0], [0.0, 0.0, 28.773]], "elements": ["B", "B", "B", "B", "B", "B", "B", "B", "B", "B", "B", "B", "B", "B", "Sc", "Sc", "Sc", "Sc", "Sc", "Sc", "Sc", "B", "B", "B", "B", "B", "B", "B", "B", "B", "B", "B", "B", "B", "B", "Sc", "Sc", "Sc", "Sc", "Sc", "Sc", "Sc", "B", "B", "B", "B", "B", "B", "B", "B", "B", "B", "B", "B", "B", "B", "Sc", "Sc", "Sc", "Sc", "Sc", "Sc", "Sc", "Mg", "Mg", "Mg", "Mg", "Ag", "Ag", "Ag", "Ag", "Mg", "Mg", "Mg", "Mg", "Ag", "Ag", "Ag", "Ag", "Mg", "Mg", "Mg", "Mg", "Ag", "Ag", "Ag", "Ag", "Mg", "Mg", "Mg", "Mg", "Ag", "Ag", "Ag", "Ag"], "positions_angstrom": [[-4.725, 6.35, 14.21], [-3.17, 3.631, 14.296], [-1.606, 6.327, 14.297], [3.188, 3.647, 14.285], [0.004, 3.605, 14.326], [-3.118, 9.058, 14.233], [1.591, 0.896, 14.291], [-3.156, 7.252, 14.232], [-1.618, 4.51, 14.275], [-0.02, 7.258, 14.294], [0.031, 1.807, 14.293], [1.563, 4.556, 14.328], [-6.262, 7.243, 14.218], [3.176, 1.826, 14.295], [-4.704, 8.169, 12.539], [-3.146, 5.428, 12.553], [-1.573, 8.146, 12.539], [-1.569, 2.719, 12.574], [-0.012, 5.434, 12.582], [0.007, 0.012, 12.552], [1.582, 2.726, 12.584], [-4.708, 6.341, 10.758], [-3.14, 3.619, 10.772], [-1.569, 6.337, 10.761], [3.141, 3.625, 10.771], [0.003, 3.623, 10.775], [-3.136, 9.063, 10.758], [1.573, 0.909, 10.764], [-3.14, 7.246, 10.759], [-1.57, 4.527, 10.771], [-0.0, 7.244, 10.764], [0.003, 1.815, 10.772], [1.569, 4.529, 10.775], [-6.277, 7.25, 10.758], [3.141, 1.816, 10.761], [-4.709, 8.156, 9.002], [-3.139, 5.438, 9.002], [-1.57, 8.156, 9.002], [-1.57, 2.719, 9.002], [-0.0, 5.438, 9.002], [0.0, 0.0, 9.002], [1.57, 2.719, 9.002], [-4.709, 6.344, 7.219], [-3.139, 3.625, 7.219], [-1.569, 6.344, 7.219], [3.14, 3.625, 7.219], [0.0, 3.625, 7.219], [-3.139, 9.063, 7.219], [1.57, 0.907, 7.219], [-3.14, 7.25, 7.218], [-1.57, 4.531, 7.218], [-0.001, 7.25, 7.218], [-0.001, 1.812, 7.218], [1.569, 4.531, 7.218], [-6.279, 7.25, 7.218], [3.139, 1.812, 7.218], [-4.709, 8.156, 5.5], [-3.139, 5.437, 5.5], [-1.57, 8.156, 5.5], [-1.57, 2.718, 5.5], [0.0, 5.437, 5.5], [-3.139, 10.875, 5.5], [1.57, 2.718, 5.5], [-2.84, 10.504, 16.09], [-6.614, 16.685, 16.097], [-5.871, 11.141, 16.113], [-3.601, 16.013, 16.137], [-3.546, 12.968, 16.566], [-0.028, 11.146, 16.186], [-5.944, 14.213, 16.586], [-9.42, 16.021, 16.194], [-1.651, 12.136, 18.621], [-3.153, 8.179, 18.568], [-4.728, 13.603, 18.868], [-7.827, 15.015, 18.629], [-4.094, 10.893, 18.57], [-0.777, 9.502, 18.418], [-7.073, 12.22, 18.521], [-5.418, 16.311, 18.589], [-2.376, 10.197, 20.948], [-7.085, 16.994, 20.948], [-5.516, 11.556, 20.948], [-3.946, 15.635, 20.948], [-3.161, 12.916, 20.948], [-0.022, 11.556, 20.948], [-6.3, 14.275, 20.948], [-9.44, 15.635, 20.948], [-1.591, 12.236, 23.273], [-3.161, 8.158, 23.273], [-4.731, 13.596, 23.273], [-7.87, 14.955, 23.273], [-3.946, 10.877, 23.273], [-0.806, 9.517, 23.273], [-7.085, 12.236, 23.273], [-5.516, 16.314, 23.273]]}, "structure_relaxed_by_DFT": {"cell_angstrom": [[4.709, 2.719, 0.0], [-7.849, 8.156, 0.0], [0.0, 0.0, 28.773]], "elements": ["B", "B", "B", "B", "B", "B", "B", "B", "B", "B", "B", "B", "B", "B", "Sc", "Sc", "Sc", "Sc", "Sc", "Sc", "Sc", "B", "B", "B", "B", "B", "B", "B", "B", "B", "B", "B", "B", "B", "B", "Sc", "Sc", "Sc", "Sc", "Sc", "Sc", "Sc", "B", "B", "B", "B", "B", "B", "B", "B", "B", "B", "B", "B", "B", "B", "Sc", "Sc", "Sc", "Sc", "Sc", "Sc", "Sc", "Mg", "Mg", "Mg", "Mg", "Ag", "Ag", "Ag", "Ag", "Mg", "Mg", "Mg", "Mg", "Ag", "Ag", "Ag", "Ag", "Mg", "Mg", "Mg", "Mg", "Ag", "Ag", "Ag", "Ag", "Mg", "Mg", "Mg", "Mg", "Ag", "Ag", "Ag", "Ag"], "positions_angstrom": [[-4.72, 6.344, 14.147], [-3.17, 3.631, 14.228], [-1.601, 6.328, 14.211], [3.18, 3.636, 14.217], [0.0, 3.603, 14.261], [-3.127, 9.067, 14.161], [1.587, 0.904, 14.213], [-3.159, 7.242, 14.161], [-1.612, 4.52, 14.206], [-0.019, 7.25, 14.216], [0.03, 1.806, 14.231], [1.566, 4.554, 14.264], [-6.272, 7.248, 14.145], [3.168, 1.824, 14.21], [-4.706, 8.16, 12.513], [-3.146, 5.426, 12.515], [-1.577, 8.15, 12.515], [-1.571, 2.717, 12.548], [-0.009, 5.43, 12.548], [0.003, 0.01, 12.516], [1.576, 2.725, 12.549], [-4.712, 6.341, 10.748], [-3.142, 3.62, 10.765], [-1.572, 6.341, 10.75], [3.138, 3.627, 10.761], [0.0, 3.625, 10.762], [-3.142, 9.065, 10.751], [1.57, 0.91, 10.753], [-3.139, 7.247, 10.751], [-1.57, 4.529, 10.76], [-0.002, 7.246, 10.752], [0.001, 1.817, 10.765], [1.568, 4.531, 10.762], [-6.278, 7.252, 10.748], [3.14, 1.815, 10.75], [-4.709, 8.156, 9.002], [-3.139, 5.438, 9.002], [-1.57, 8.156, 9.002], [-1.57, 2.719, 9.002], [0.0, 5.438, 9.002], [0.0, 0.0, 9.002], [1.57, 2.719, 9.002], [-4.709, 6.344, 7.219], [-3.139, 3.625, 7.219], [-1.569, 6.344, 7.219], [3.14, 3.625, 7.219], [0.0, 3.625, 7.219], [-3.139, 9.063, 7.219], [1.57, 0.907, 7.219], [-3.14, 7.25, 7.218], [-1.57, 4.531, 7.218], [-0.001, 7.25, 7.218], [-0.001, 1.812, 7.218], [1.569, 4.531, 7.218], [-6.279, 7.25, 7.218], [3.139, 1.812, 7.218], [-4.709, 8.156, 5.5], [-3.139, 5.437, 5.5], [-1.57, 8.156, 5.5], [-1.57, 2.718, 5.5], [0.0, 5.437, 5.5], [-3.139, 10.875, 5.5], [1.57, 2.718, 5.5], [-2.849, 10.511, 16.027], [-6.582, 16.682, 16.033], [-5.884, 11.124, 16.033], [-3.594, 16.019, 16.065], [-3.559, 12.971, 16.505], [-0.032, 11.095, 16.072], [-5.934, 14.205, 16.514], [-9.388, 16.089, 16.071], [-1.65, 12.137, 18.542], [-3.146, 8.176, 18.478], [-4.728, 13.605, 18.8], [-7.824, 15.024, 18.545], [-4.093, 10.898, 18.529], [-0.776, 9.511, 18.353], [-7.07, 12.221, 18.437], [-5.407, 16.303, 18.55], [-2.376, 10.198, 20.885], [-7.085, 16.995, 20.885], [-5.515, 11.557, 20.885], [-3.945, 15.635, 20.885], [-3.16, 12.916, 20.885], [-0.021, 11.557, 20.885], [-6.3, 14.276, 20.885], [-9.439, 15.635, 20.885], [-1.591, 12.237, 23.21], [-3.16, 8.158, 23.21], [-4.73, 13.596, 23.21], [-7.87, 14.956, 23.21], [-3.945, 10.877, 23.21], [-0.806, 9.518, 23.21], [-7.085, 12.237, 23.21], [-5.515, 16.315, 23.21]]}, "work_of_adhesion_is_capped": "The calculated work to part is larger than the metal's own work of cohesion, so the work of adhesion is the latter. The work to part is the interface's, and a margin of under about 0.1 J/m² doesn't settle which would break first.", "run_times": ["search of a film's placings with PET-MAD (95 atoms): 84 s on 16 vCPUs (AMD EPYC).", "r²SCAN+rVV10 relaxation of a slab, 5 runs (32 to 95 atoms): 27 to 292 s each on 16 vCPUs (AMD EPYC, Intel Xeon)."]}